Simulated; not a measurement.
{"formula": "LiLaZn2Ge2", "space_group": "P-3m1", "property": "band gap", "method": {"name": "HSE06, without phonons or spin–orbit coupling", "program": "dft", "known_error": "In our tests HSE06 closed several narrow gaps, of up to 0.3 eV, and an optical one of 0.75 eV. A zero can also be false where the real crystal has a lower symmetry."}, "values": {"band_gap_eV": 0.0}, "structure": {"cell": {"a": 4.282, "c": 7.187}, "sites": [["Li", "1a", 0, 0, 0], ["La", "1b", 0, 0, 0.5], ["Zn", "2d", "1/3", "2/3", 0.1622], ["Ge", "2d", "1/3", "2/3", 0.7666]], "relaxed_in": "r²SCAN", "starting_structure": "a guess, made by putting other elements into another crystal's structure, and relaxing or resizing it with learned potentials"}, "ground_state": {"method": "r²SCAN", "program": "dft", "energy_above_hull_meV_per_atom": 0, "band_gap_eV": 0.0, "magnetic_order": "none"}, "notes_on_the_results": {"notes": ["The valence and conduction bands overlap, by at least 0.68 eV."]}, "run_times": {"this_property": ["HSE06 single point with band energies (6 atoms, 196 k-points, bands at 9 k-points): 32 s on 16 vCPUs (Intel Xeon)."]}}